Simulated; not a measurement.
{"formula": "Ba3NbF10", "space_group": "Cmcm", "property": "electric field gradients and quadrupole couplings", "method": {"name": "r²SCAN", "program": "dft", "known_error": "In our tests on 74 crystals, none a known magnet or with a U, 83 quadrupole couplings lay typically 10% from the measured ones, but small ones can be far off, and in four salts with nearly degenerate d orbitals Fe's Mössbauer splittings were mostly 1.6 to 3 times too large."}, "notes": ["The gradients are for atoms at rest. Vzz is the tensor's principal value of largest size. A coupling is the size of eQVzz/h, for the isotope's tabulated quadrupole moment Q (Stone, IAEA, INDC(NDS)-0833, 2021). A site's number counts its element's sites in the structure's order.", "The gradients are those of the magnetic state, whose order, uneven filling of the orbitals or slight distortion can give a site a gradient or an asymmetry that the structure's symmetry forbids. Where it makes a site's atoms differ, the largest is given. An NQR line leaves out the hyperfine field of that order, which would split it.", "The remaining notes are on the crystal's structure and ground state.", "r²SCAN can choose the wrong magnetic order, or give one to a crystal that really has none."], "caution": "The crystal's structure or ground state is in some doubt; see the notes after the results.", "values": {"sites": {"Ba1": {"Vzz_1e21_V_per_m2": -5.51, "asymmetry": 0.64, "isotope": "137Ba", "quadrupole_coupling_size_MHz": 31.4, "highest_NQR_line_MHz": 16.7}, "Ba2": {"Vzz_1e21_V_per_m2": -7.46, "asymmetry": 0.13, "isotope": "137Ba", "quadrupole_coupling_size_MHz": 42.5, "highest_NQR_line_MHz": 21.3}, "Nb": {"Vzz_1e21_V_per_m2": -10.3, "asymmetry": 0.3, "Vzz_axis": "along b", "isotope": "93Nb", "quadrupole_coupling_size_MHz": 79.5, "highest_NQR_line_MHz": 13.2}, "F1": {"Vzz_1e21_V_per_m2": -0.71, "asymmetry": 0.56}, "F2": {"Vzz_1e21_V_per_m2": 7.72, "asymmetry": 0.39}, "F3": {"Vzz_1e21_V_per_m2": 7.75, "asymmetry": 0.15}, "F4": {"Vzz_1e21_V_per_m2": 6.74, "asymmetry": 0.14}}}, "structure": {"cell": {"a": 10.992, "b": 13.168, "c": 6.066}, "sites": [["Ba", "4c", 0, 0.1127, 0.25], ["Ba", "8g", 0.2135, 0.3877, 0.25], ["Nb", "4c", 0, 0.6804, 0.25], ["F", "8e", 0.1387, 0, 0], ["F", "8f", 0, 0.3953, 0.0387], ["F", "8g", 0.1618, 0.5979, 0.25], ["F", "16h", 0.1172, 0.234, 0.5397]], "relaxed_in": "r²SCAN", "starting_structure": "a guess, made by putting other elements into another crystal's structure, and relaxing or resizing it with learned potentials"}, "ground_state": {"method": "r²SCAN", "program": "dft", "energy_above_hull_meV_per_atom": 0, "magnetic_order": "ferromagnetic", "kind_of_order_is_decided_in_this_method": false}, "notes_on_the_results": {"notes": ["By Löwdin's projections, Nb's d orbitals hold 2.89 electrons, and dxy + dx²−y² − (dxz + dyz)/2 − dz² is −0.65, with z along the axis of Vzz. These counts move charge from anions to cations, so they compare only between sites with like neighbours, and to about 0.03 electron. A positive imbalance makes Vzz more positive, but uneven p orbitals, which aren't counted, often outweigh it.", "The remaining notes are on the crystal's structure and ground state.", "The magnetic order is undecided, since the lowest states are too close to rank with confidence.", "The gap depends on the order: in r²SCAN and on the same k-points, another state, with opposed spins and no net moment, has a gap that is 0.06 eV wider.", "Without a U, the gap in r²SCAN of a compound with moments on an open d shell can be several times too narrow."]}, "run_times": {"this_property": ["r²SCAN single point with electric field gradients (28 atoms, 90 k-points, spin-polarised): 46 s on 16 vCPUs (AMD EPYC).", "r²SCAN single point (28 atoms, 90 k-points, spin-polarised): 67 s on 16 vCPUs (AMD EPYC).", "Together these used 30 vCPU-minutes."]}}